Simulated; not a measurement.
{"formula": "Ti6CoAl2", "space_group": "P-62m", "property": "plasma frequency and Fermi velocity", "method": {"name": "r²SCAN", "program": "The DFT code and BoltzTraP2 26.3.1", "known_error": "In our tests on 28 metals, its plasma frequencies missed the measured ones by 13% in the median and were mostly too high, most of all in the magnets Fe and FeSn, at 1.7 and 2.6 times the measured."}, "notes": ["BoltzTraP2 interpolated the bands from 320 irreducible k-points. The sums over the Fermi surface are at 300 K, without spin–orbit coupling. The plasma frequency is Drude's, unscreened. All electrons are taken to have one mean free path λ, which isn't calculated. Correlations that make electrons heavier are left out.", "These are the figures of the magnetic order that is given, and can change much with that order.", "The remaining notes are on the crystal's structure and ground state.", "r²SCAN puts the magnetic metals Cr, Fe and Co too low in energy beside many of their compounds, so one that has been made can seem unstable, most of all where that element is among its competing phases.", "r²SCAN can give a metal moments that are too large, or that the real one lacks, and can choose the wrong order."], "structure": {"cell": {"a": 7.42, "c": 3.045}, "sites": [["Ti", "3f", 0.3921, 0, 0], ["Ti", "3g", 0.7473, 0, 0.5], ["Co", "1a", 0, 0, 0], ["Al", "2d", "1/3", "2/3", 0.5]], "relaxed_in": "r²SCAN", "starting_structure": "a calculated one from the Alexandria database"}, "values": {"plasma_frequency_eV": 1.74, "rms_fermi_velocity_1e5_m_per_s": 1.33, "resistivity_times_mean_free_path_1e-16_ohm_m2": 23.5, "lowest_plasma_frequency_eV": 1.68, "highest_plasma_frequency_eV": 1.84, "resistivity_times_mean_free_path_along_best_axis_1e-16_ohm_m2": 21.6, "resistivity_times_mean_free_path_along_worst_axis_1e-16_ohm_m2": 24.7, "spin_polarisation_of_current_percent": -6}, "ground_state": {"method": "r²SCAN", "program": "dft", "energy_above_hull_meV_per_atom": 43, "magnetic_order": "ferrimagnetic"}, "notes_on_the_results": {"notes": ["The plasma frequency is 1.68 eV in the ab plane and 1.84 along c, with a root mean square of 1.74.", "The resistivity times λ is 24.7 × 10⁻¹⁶ Ω m² in the ab plane and 21.6 along c, with a harmonic mean of 23.5.", "The mean plasma frequency is 1.19 eV for the majority spin and 1.26 eV for the minority spin, which add in squares. In these sums the two spins have 0.52 and 0.52 states per eV and atom, with root-mean-square velocities of 1.29 and 1.37 × 10⁵ m/s. With one relaxation time, the current's spin polarisation is 6%, in favour of the minority spin."]}, "run_times": {"this_property": ["r²SCAN single point with band energies, 5 runs (18 atoms, 300 k-points, spin-polarised): from 2.2 min (bands at 130 k-points) to 4.7 min (bands at 320 k-points) on 16 vCPUs (Intel Xeon), summing to 17 min.", "BoltzTraP2, band interpolation and Boltzmann transport, 3 runs (18 atoms): from 6 s (24 bands, 54 irreducible k-points) to 7 s (24 bands, 320 irreducible k-points) on 4 vCPUs (Intel Xeon), summing to 19 s.", "Together these used 4.6 vCPU-hours."]}}